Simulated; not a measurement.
{"formula": "DyAl3(BO3)4", "space_group": "R32", "property": "lattice thermal conductivity", "of": {"temperature_K": 600}, "method": {"name": "the phonons' Boltzmann equation with three-phonon, four-phonon and isotope scattering, and wave-like tunnelling between branches, on forces from r²SCAN", "program": "Our DFT code, phono3py 4.13 and FourPhonon 1.3, with our own scripts for the force constants", "known_error": "In our test of r²SCAN near 300 K on 44 crystals that are bonded in three dimensions, it lay typically 13% above single crystals' measured values and 50% above polycrystals', and one in ten was off by a factor of 2."}, "notes": ["The conductivity is a mean over directions, for the perfect lattice as it is at 0 K, whether or not that survives to this temperature.", "The force constants were fitted to the forces in 70 randomly displaced supercells, with Born charges found by perturbation theory in our DFT code with r²SCAN.", "The strongest bonds set the cubic forces' share, which says little of a loosely held atom.", "The carriers' medians are weighted by the heat that each mode carries, and that of the free path needn't be the product of the other two. These medians follow whichever modes still carry the heat, so more scattering can raise them.", "Branches are counted from the lowest at each wavevector.", "The phonons' mesh has 375 wavevectors, and a listed mode's share of the heat is that of all its equivalent wavevectors together. The modes nearest Γ also stand for the longer waves that the mesh misses, so their shares, and those of the lowest frequencies, depend on the mesh.", "Tunnelling between branches is in the conductivity, and is left out of the shares of the heat and of the medians.", "The 4f levels of Dy, which scatter phonons and hold heat in a real crystal, are left out.", "An element's sites are numbered in the order in which the structure lists them.", "Wavevectors q are in the reciprocal axes of the conventional cell.", "Our tests of these vibrations against measurement had no crystal with a partly filled 4f shell in the core.", "The remaining notes are on the crystal's structure and ground state.", "Dy is calculated as trivalent, with its 4f electrons held in the core, so their moment and levels are left out. Its PAW file is pslibrary's, regenerated with an added f projector that was set by agreement with VASP.", "The gap in r²SCAN is usually too narrow, but the 4f levels that are left out, above all Pr's and Tb's, can really lie inside a wide gap, and make the real one narrower still."], "structure": {"cell": {"a": 9.283, "c": 7.219}, "sites": [["Dy", "3a", 0, 0, 0], ["Al", "9d", 0.5557, 0, 0], ["B", "3b", 0, 0, 0.5], ["B", "9e", 0.4431, 0, 0.5], ["O", "9e", 0.5914, 0, 0.5], ["O", "9e", 0.8512, 0, 0.5], ["O", "18f", 0.0331, 0.2169, 0.1879]], "relaxed_in": "r²SCAN", "starting_structure": "a measured one from the Crystallography Open Database"}, "values": {"conductivity_W_per_m_K": 5.2, "conductivity_by_axis_W_per_m_K": {"a": 5.3, "b": 5.3, "c": 5.1}, "isotopically_pure_conductivity_W_per_m_K": 5.2, "conductivity_in_100_nm_grains_W_per_m_K": 4.6, "conductivity_by_axis_within_one_100_nm_grain_W_per_m_K": {"a": 4.8, "b": 4.8, "c": 4.4}, "frequency_below_which_heat_is_carried_in_100_nm_grains_cm-1": {"50%": 142, "90%": 383}, "percent_of_heat_by_the_lowest_three_branches_in_100_nm_grains": 40, "lattice_thermal_diffusivity_mm2_per_s": 1.4, "isochoric_heat_capacity_MJ_per_m3_K": 3.82, "heat_carriers": {"median_free_path_nm": 8.6, "median_speed_km_per_s": 3.2, "median_lifetime_ps": 2.2, "percent_of_heat_capacity_that_carries_half_the_heat": 2.5}, "frequency_below_which_heat_is_carried_cm-1": {"50%": 126, "90%": 347}, "percent_of_heat_by_frequency_cm-1": {"0 to 50": 13, "50 to 100": 29, "100 to 150": 15, "150 to 200": 16, "200 to 250": 8, "250 to 300": 5, "300 to 350": 4, "350 to 400": 2, "400 to 450": 2, "450 to 500": 1, "over 500": 5}, "percent_of_heat_by_branch": {"1": 18, "2": 16, "3": 11, "4": 11, "5": 10, "6": 8, "7 to 60": 25}, "modes_that_carry_the_most_heat": [{"branch": 2, "at": "q = (1/5, 0, 0)", "equivalent_wavevectors": 6, "frequency_cm-1": 41, "speed_km_per_s": 4.7, "lifetime_ps": 13, "percent_of_heat": 4.5}, {"branch": 1, "at": "q = (1/5, 0, 0)", "equivalent_wavevectors": 6, "frequency_cm-1": 33, "speed_km_per_s": 3.9, "lifetime_ps": 16, "percent_of_heat": 3.5}, {"branch": 3, "at": "q = (0, 0, 1/5)", "equivalent_wavevectors": 2, "frequency_cm-1": 66, "speed_km_per_s": 5.6, "lifetime_ps": 14, "percent_of_heat": 2.7}, {"branch": 3, "at": "q = (1/5, 0, 0)", "equivalent_wavevectors": 6, "frequency_cm-1": 69, "speed_km_per_s": 5.6, "lifetime_ps": 4.9, "percent_of_heat": 2.2}, {"branch": 2, "at": "q = (1/5, 0, 1/5)", "equivalent_wavevectors": 6, "frequency_cm-1": 56, "speed_km_per_s": 3.4, "lifetime_ps": 12, "percent_of_heat": 1.9}, {"branch": 3, "at": "q = (0, 1/5, 1/5)", "equivalent_wavevectors": 6, "frequency_cm-1": 84, "speed_km_per_s": 4.8, "lifetime_ps": 4.7, "percent_of_heat": 1.6}, {"branch": 2, "at": "q = (0, 0, 1/5)", "equivalent_wavevectors": 2, "frequency_cm-1": 38, "speed_km_per_s": 4.0, "lifetime_ps": 15, "percent_of_heat": 1.5}, {"branch": 1, "at": "q = (0, 0, 1/5)", "equivalent_wavevectors": 2, "frequency_cm-1": 37, "speed_km_per_s": 3.9, "lifetime_ps": 14, "percent_of_heat": 1.4}], "heat_capacity_weighted_anharmonic_linewidth_percent_of_frequency": 2.4, "cubic_forces_at_classical_thermal_displacements_percent_of_harmonic": 16, "four_phonon_percent_of_heat_carrying_phonons_scattering": 11, "tunnelling_percent_of_conductivity": 21}, "ground_state": {"method": "r²SCAN", "program": "our DFT code", "energy_above_hull_meV_per_atom": 0, "magnetic_order_without_4f_moments": "none"}, "notes_on_the_results": {"notes": ["The conductivity would be 11% higher without four-phonon scattering, and unchanged in the relaxation-time approximation.", "Our own correction for the longest sound waves, which phono3py's mesh samples poorly, gives 8% of the conductivity.", "The grains' walls are taken to scatter every phonon. The conductivity in grains includes 1.1 W/(m K) of tunnelling, which was calculated again with the walls' scattering added to the modes' widths. The values by axis within one grain include tunnelling.", "Tunnelling isn't calculated again for the mean values without four-phonon scattering and with one isotope of each element, but is held at 1.1 W/(m K).", "By the fitted force constants, the lowest optical mode at Γ is 72 cm⁻¹, with 45% of its kinetic energy on Dy and 43% on O (22% on O1 and 16% on O3); and the lowest mode of the waves that double the cell, at q = (1/2, 0, 1/2), is 65 cm⁻¹, with 77% of its kinetic energy on Dy and 17% on O (12% on O3). A mode can be low because its atoms are heavy, so these shares needn't show which atom is held most loosely.", "A separate calculation of its harmonic spectrum, by frozen waves, found no imaginary mode at its own wavevectors."]}, "run_times": {"this_property": ["Drawing of randomly displaced supercells: 2 s on 4 vCPUs (AMD EPYC).", "Our DFT code, r²SCAN single point, 12 runs: from 14 s (80 atoms, 3 k-points) to 20 s (60 atoms, 2×2×2 k-mesh) on 4 vCPUs (AMD EPYC), summing to 3.4 min.", "Our DFT code, r²SCAN single point, 62 runs: from 4 s (60 atoms, 12 k-points) to 20 s (100 atoms, 12 k-points) on 16 vCPUs (AMD EPYC), summing to 11 min.", "Our DFT code, r²SCAN DFPT permittivity and Born charges with their ground state (20 atoms, 4×4×4 k-mesh): 50 s on 16 vCPUs (AMD EPYC).", "phono3py and FourPhonon, phonon Boltzmann transport with three-phonon scattering and randomly sampled four-phonon processes, after a fit of force constants to given forces (20 atoms, 375 three-phonon q-points): 4.2 min on 16 vCPUs (AMD EPYC).", "Together these used 4.6 vCPU-hours."]}}